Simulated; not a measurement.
{"reaction": "LaEt3 + H2O → LaEt2(OH) + C2H6", "what": "Exchange of Et in triethyllanthanum with H2O, in the gas", "ligands": {"Et": "ethyl", "OH": "hydroxo"}, "about": "Each species is calculated as one uncharged molecule in vacuum, in its lowest form found, whatever its form in a real solid, liquid or vapour. Molecules are chosen to fill series, and some have never been made.", "series": ["Exchange of Et in MEt3 with H2O, in the gas", "Exchange of X in LaX3 with H2O, in the gas"], "method": {"program": "The DFT code, in Gaussian basis sets, with all electrons and scalar relativity (X2C).", "structures": "Shapes, conformers and spins were searched with the learned potential OrbMol-v2. The lowest few of each spin were then relaxed in PBE0-D3(BJ), which also gave the harmonic vibrations. That used x2c-TZVPPall on C and H, and the energies' basis on other atoms.", "energies": "Single points on those structures, each with a search for lower electronic states, in x2c-TZVPPall (quadruple zeta from K on) with added diffuse functions, and with no counterpoise correction. Open shells are unrestricted, and so is a singlet where that lowers it. Each species has the spin that is lowest in ωB97M-V, which is the main method. ωB97M(2) is a double hybrid.", "CCSD(T)": "On restricted Hartree–Fock orbitals, in x2c-TZVPPall, plus MP2's change on going to x2c-QZVPPall with added diffuse functions. Hf to Hg instead have cc-pwCVTZ-PP and cc-pwCVQZ-PP, with core potentials. The valence is correlated, with any shells just under it, and the rest is frozen. It isn't extrapolated to a complete basis.", "thermal_terms": "An ideal gas at 1 bar, of rigid rotors with PBE0-D3(BJ)'s unscaled harmonic vibrations. The entropy of modes under about 100 cm⁻¹ is damped by Grimme's formula. Only one conformer counts, so entropies and free energies of floppy molecules are rough. All the methods share these terms, and the spin–orbit shift.", "charges_and_bond_orders": "Intrinsic charges and spin populations come from the DFT code's own form of intrinsic atomic orbitals, and bond orders are Wiberg–Mayer indices in similar orbitals.", "spin_orbit_coupling": "Its shift is that of self-consistent two-component PBE0, in a triple-zeta basis with spin–orbit core potentials on heavy atoms. A light degenerate radical has its first-order lowering instead, and a free F, Cl or Br atom has its hydride's shift plus that lowering (an atom's from the DFT code's built-in PBE atom)."}, "check_against_measurements": "This reaction counts as unchecked, as the check had too few cases like it. On 30 measured exchange enthalpies (nearly all the mean, per ligand, of replacing all of a centre's halides, methyls or hydrides with HF or water), ωB97M-V is off by a mean of 5 kJ/mol (11%), and passes the marks that were set beforehand.", "check_of_the_search": "Of 139 random reactions that were searched again, with 2.5 times the effort and other random starts, 0 of 263 species and 2 of 32 saddles came out over 4 kJ/mol lower. The largest fall in a barrier was 41 kJ/mol (13%). The reaction enthalpies moved by a mean of 0.1 kJ/mol (0.04%). That leaves out 1 whose repeat hadn't ended.", "products_less_reactants": {"enthalpy_at_298_K_kJ_per_mol": {"ωB97M-V": -193.5, "PBE0-D3(BJ)": -182.6, "r²SCAN-D4": -188.6, "ωB97M(2)": -194.0, "CCSD(T)": -188.8}, "agreement": "The 5 values agree on its sign. They span 11 kJ/mol, or 6% of ωB97M-V's.", "its_parts_kJ_per_mol": {"ωB97M-V electronic energy": -198.3, "spin–orbit shift": 0.1, "PBE0-D3(BJ) zero-point energy": 7.1, "heating to 298 K": -2.4}, "PBE0-D3(BJ)_entropy_at_298_K_J_per_mol_K": 19, "ωB97M-V_Gibbs_energy_at_1_bar_kJ_per_mol": {"298 K": -199, "500 K": -204, "700 K": -208}, "D3(BJ)_dispersion's_part_of_PBE0's_value_kJ_per_mol": 6.8}, "barrier": {"path": "One step, in the reactant's spin, in which one molecule of the co-reactant binds to the centre, and passes a hydrogen to the leaving ligand's donor atom. No other mechanism was searched, and one may be faster. Any complex of the two reactants isn't calculated here. Where a Lewis acid meets a base such as NH3 or H2O, the barrier from their complex can be higher by 100 kJ/mol or more.", "search": "It's the lowest found in 32 tries with the learned potential OrbMol-v2, refined in PBE0-D3(BJ). Only the potential's own saddle, which lies close by, was followed downhill to both sides.", "check_against_measurements": "This kind of step is unchecked, as the check had no such case. A check on 9 measured activation energies (of β-hydride elimination from alkyls of B, Al and Ga, and of the decay of SiH4, Si2H6 and GeH4) missed its marks, as only 5 gave a saddle in PBE0. With ωB97M-V added for such saddles, 9 of the same cases give one, and ωB97M-V is off by a mean of 10 kJ/mol (6.3%), and most on Si2H6, whose saddle lies under its products. Its changes between like molecules are 83% off, and too few are clear for a verdict.", "notes": ["The saddle lies below the separate reactants, which first bind to each other."], "from_the_separate_reactants_to_the_saddle_without_tunnelling": {"enthalpy_at_298_K_kJ_per_mol": {"ωB97M-V": -65.3, "PBE0-D3(BJ)": -63.5, "r²SCAN-D4": -68.0, "ωB97M(2)": -64.1, "CCSD(T)": -63.7}, "agreement": "The 5 values agree on its sign. They span 5 kJ/mol, or 7% of ωB97M-V's.", "its_parts_kJ_per_mol": {"ωB97M-V electronic energy": -64.5, "spin–orbit shift": 0.2, "PBE0-D3(BJ) zero-point energy": 3.9, "heating to 298 K": -4.9}, "PBE0-D3(BJ)_entropy_at_298_K_J_per_mol_K": -139, "ωB97M-V_Gibbs_energy_at_1_bar_kJ_per_mol": {"298 K": -24, "500 K": 5, "700 K": 34}, "D3(BJ)_dispersion's_part_of_PBE0's_value_kJ_per_mol": -9.1}, "saddle_in_PBE0-D3(BJ)": {"imaginary_wavenumber_cm⁻¹": 246, "breaking": [{"bond": "O–H", "length_Å": 1.086, "order": 0.54}, {"bond": "La–C", "length_Å": 2.586, "order": 0.49}], "forming": [{"bond": "C–H", "length_Å": 1.656, "order": 0.25}, {"bond": "La–O", "length_Å": 2.51, "order": 0.36}], "moving_hydrogen's_intrinsic_charge_e": 0.34, "centre's_intrinsic_charge_e": 1.12, "atoms_Å": "La 0.000 0.000 0.000; C 1.611 -1.544 1.845; C 0.451 -0.692 2.330; H 2.562 -1.004 1.875; H 1.506 -1.888 0.782; H 1.759 -2.487 2.378; H 0.776 0.032 3.080; H -0.340 -1.307 2.769; C 0.103 2.859 0.430; C 1.081 2.154 -0.497; H 0.503 3.718 0.976; H -0.788 3.204 -0.103; H -0.277 2.204 1.253; H 2.100 2.192 -0.094; H 1.095 2.610 -1.490; C -2.913 0.054 0.594; C -2.441 -0.009 -0.855; H -3.270 -0.921 0.932; H -3.708 0.782 0.782; H -2.125 0.330 1.331; H -2.334 1.009 -1.267; H -3.216 -0.480 -1.466; O -0.597 -1.873 -1.560; H -1.442 -1.207 -1.410; H -0.533 -2.076 -2.493"}}, "rates": {"method": "Transition-state theory for this one path, with no tunnelling or recrossing, for a free precursor molecule in 100 Pa of the co-reactant. It's capped where the step or its reverse would outrun the collisions of hard spheres 5 Å across. Where the two bind by over about 90 kJ/mol, most of the precursor can be held as their complex, and reacts more slowly than this. It's the forward rate alone, in the high-pressure limit, so a small molecule at a reactor's pressure can be far slower, and a surface far faster. The rates aren't checked against measurements, and an error of 10 kJ/mol changes one 8-fold at 300 °C. The methods share their entropies, whose error can be tenfold too, and isn't in the spread.", "200 °C": "In every method it's at the cap that the reactants' meeting sets, 10^7.0 per s, so the energies don't limit it.", "300 °C": "In every method it's at the cap that the reactants' meeting sets, 10^6.9 per s, so the energies don't limit it.", "400 °C": "In every method it's at the cap that the reactants' meeting sets, 10^6.9 per s, so the energies don't limit it."}, "species": [{"species": "LaEt3", "name": "triethyllanthanum", "formula": "C6H15La", "spin": "singlet", "starts_relaxed": {"by the learned potential": 32, "by DFT, until clearly higher": 4}, "in_PBE0-D3(BJ)": {"bonds_to_the_centre": [{"ligand": "Et", "count": 3, "distances_Å": {"La–C": 2.468}, "bond_order": 0.8, "relaxed_force_constant_N_per_m": 122, "ligand's_intrinsic_charge_e": -0.35}], "angles_degrees": {"C–La–C": [119]}, "centre's_charge_e": {"intrinsic": 1.04, "Bader": 1.8}, "dipole_moment_D": 1.23, "highest_filled_level_eV": -5.54, "orbital_gap_eV": 4.75, "zero_point_energy_kJ_per_mol": 487.4, "entropy_at_298_K_J_per_mol_K": 466, "strongest_harmonic_infrared_bands_[cm⁻¹,km/mol]": [[445, 128], [853, 98], [2609, 548], [3054, 94], [3130, 78]], "atoms_Å": "La 0.000 0.000 0.000; C 0.560 -0.728 2.739; C 1.149 -1.503 1.584; H -0.091 0.150 2.429; H 1.300 -0.255 3.387; H -0.112 -1.312 3.371; H 0.833 -2.549 1.579; H 2.240 -1.463 1.568; C 0.749 2.789 -0.119; C 1.305 1.783 -1.098; H 0.149 3.576 -0.579; H 0.033 2.349 0.647; H 1.502 3.267 0.510; H 2.392 1.693 -1.031; H 1.032 2.010 -2.131; C -2.888 0.082 -0.076; C -2.099 -0.754 -1.055; H -3.540 -0.496 0.581; H -3.491 0.866 -0.538; H -2.249 0.666 0.661; H -2.252 -0.440 -2.090; H -2.326 -1.819 -0.972"}}, {"species": "H2O", "name": "water", "formula": "H2O", "smiles": "O", "spin": "singlet"}, {"species": "LaEt2(OH)", "name": "diethyl(hydroxo)lanthanum", "formula": "C4H11LaO", "spin": "singlet", "starts_relaxed": {"by the learned potential": 32, "by DFT, until clearly higher": 3}, "in_PBE0-D3(BJ)": {"bonds_to_the_centre": [{"ligand": "Et", "count": 2, "distances_Å": {"La–C": 2.475}, "bond_order": 0.78, "relaxed_force_constant_N_per_m": 117, "ligand's_intrinsic_charge_e": -0.38}, {"ligand": "OH", "count": 1, "distances_Å": {"La–O": 2.137}, "bond_order": 1.06, "relaxed_force_constant_N_per_m": 246, "ligand's_intrinsic_charge_e": -0.41}], "angles_degrees": {"C–La–C": [112], "C–La–O": [118]}, "centre's_charge_e": {"intrinsic": 1.16, "Bader": 1.96}, "dipole_moment_D": 2.2, "highest_filled_level_eV": -5.5, "orbital_gap_eV": 4.47, "zero_point_energy_kJ_per_mol": 355.1, "entropy_at_298_K_J_per_mol_K": 446, "strongest_harmonic_infrared_bands_[cm⁻¹,km/mol]": [[201, 119], [298, 128], [542, 234], [2634, 372], [3972, 106]], "atoms_Å": "La 0.000 0.000 0.000; C 0.296 -0.824 -2.783; C 1.287 0.099 -2.112; H -0.447 -1.301 -2.072; H -0.338 -0.315 -3.510; H 0.730 -1.697 -3.276; H 2.276 -0.359 -2.014; H 1.392 1.047 -2.640; C 0.103 -2.542 1.429; C 1.107 -1.440 1.682; H 0.532 -3.519 1.197; H -0.602 -2.677 2.252; H -0.568 -2.360 0.533; H 1.127 -1.130 2.727; H 2.118 -1.727 1.380; O -0.967 1.781 0.678; H -1.370 2.588 0.986"}}, {"species": "C2H6", "name": "ethane", "formula": "C2H6", "smiles": "CC", "spin": "singlet"}], "run_times": ["search over shapes, conformers and spins, with the learned potential OrbMol-v2, 4 runs (3 to 22 atoms): 12 to 189 s each on 4 vCPUs (AMD EPYC, Intel Xeon).", "PBE0-D3(BJ) relaxations and vibrations, in the DFT code, 2 runs (17 to 22 atoms): 468 to 526 s each on 8 vCPUs (AMD EPYC).", "single points in four functionals, with PBE0's charges and bond orders, in the DFT code, 2 runs (17 to 22 atoms): 149 to 243 s each on 8 vCPUs (AMD EPYC).", "PBE0-D3(BJ) relaxations and vibrations, in the DFT code, 2 runs (3 to 8 atoms): 7 to 12 s each on 4 vCPUs (AMD EPYC).", "single points in four functionals, with PBE0's charges and bond orders, in the DFT code, 2 runs (3 to 8 atoms): 13 to 19 s each on 4 vCPUs (AMD EPYC).", "PBE0 single points without and with spin–orbit coupling, in the DFT code, 3 runs (17 to 25 atoms): 13 to 15 s each on 8 vCPUs (AMD EPYC).", "CCSD(T) in a triple-zeta basis, and MP2 in a quadruple-zeta one, in the DFT code (22 atoms): 482 s on 32 vCPUs (AMD EPYC).", "PBE0 single points without and with spin–orbit coupling, in the DFT code, 2 runs (3 to 8 atoms): 3 to 5 s each on 4 vCPUs (AMD EPYC).", "CCSD(T) in a triple-zeta basis, and MP2 in a quadruple-zeta one, in the DFT code, 2 runs (3 to 8 atoms): 3 to 8 s each on 4 vCPUs (AMD EPYC).", "CCSD(T) in a triple-zeta basis, and MP2 in a quadruple-zeta one, in the DFT code (17 atoms): 302 s on 16 vCPUs (AMD EPYC).", "search for the saddle point, with the learned potential OrbMol-v2 (25 atoms): 849 s on 4 vCPUs (AMD EPYC).", "PBE0-D3(BJ) saddle search and vibrations, in the DFT code (25 atoms): 444 s on 16 vCPUs (AMD EPYC).", "single points in four functionals, with PBE0's charges and bond orders, in the DFT code (25 atoms): 187 s on 16 vCPUs (AMD EPYC).", "CCSD(T) in a triple-zeta basis, and MP2 in a quadruple-zeta one, in the DFT code (25 atoms): 29 s on one H200."]}